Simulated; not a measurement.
{"formula": "Y4PtSe3", "space_group": "I4/mmm", "property": "electric field gradients and quadrupole couplings", "method": {"name": "r²SCAN", "program": "dft", "known_error": "These runs use the DFT code's usual PAW data, as the ground state did."}, "notes": ["The gradients are for atoms at rest. Vzz is the tensor's principal value of largest size. A site's number counts its element's sites in the structure's order.", "Spin–orbit coupling is left out, which can move the gradients at and beside Pt. In our tests it moved some heavy elements' by next to nothing, and Bi's in Bi₂Se₃ by over half.", "The gradients are those of the magnetic state, whose order, uneven filling of the orbitals or slight distortion can give a site a gradient or an asymmetry that the structure's symmetry forbids. Where it makes a site's atoms differ, the largest is given."], "caution": "Some of these results are doubtful; see the notes after them.", "values": {"sites": {"Y1": {"Vzz_1e21_V_per_m2": -7.28, "asymmetry": 0.05}, "Y2": {"Vzz_1e21_V_per_m2": -3.07, "asymmetry": 0.0}, "Pt": {"Vzz_1e21_V_per_m2": null}, "Se1": {"Vzz_1e21_V_per_m2": 5.43, "asymmetry": 0.0, "Vzz_axis": "along c (towards a neighbouring Y)"}, "Se2": {"Vzz_1e21_V_per_m2": -3.11, "asymmetry": 0.0, "Vzz_axis": "along c (towards a neighbouring Y)"}}}, "structure": {"cell": {"a": 5.803, "c": 11.558}, "sites": [["Y", "4c", 0, 0.5, 0], ["Y", "4e", 0, 0, 0.2406], ["Pt", "2a", 0, 0, 0], ["Se", "2b", 0, 0, 0.5], ["Se", "4d", 0, 0.5, 0.25]], "relaxed_in": "r²SCAN", "starting_structure": "a calculated one, made by putting other elements into a structure from the Materials Project or the Crystallography Open Database and relaxing it with the learned potential PET-OMat"}, "ground_state": {"method": "r²SCAN", "program": "dft", "energy_above_hull_meV_per_atom": 67, "magnetic_order": "ferromagnetic", "kind_of_order_is_decided_in_this_method": false}, "notes_on_the_results": {"notes": ["In 10²¹ V/m², Vzz comes out as +15.1 (asymmetry 0.00) at Pt. That isn't given as a value, since it's what is left of large parts that cancel, on which our codes have disagreed.", "By Löwdin's projections in the DFT code, Se1's p orbital along the axis of Vzz holds 1.55 electrons, and the two across it 1.58 each on average; Se2's p orbital along the axis of Vzz holds 1.58 electrons, and the two across it 1.56 each on average. These counts move charge from anions to cations, so they compare only between sites with like neighbours, and to about 0.03 electron. In our tests an imbalance of under 0.2 electron followed the gradient poorly.", "At Y1 and Y2, a coarser mesh of k-points may change the gradient by up to a quarter, or by 0.04 × 10²¹ V/m² where it is small.", "The remaining notes are on the crystal's structure and ground state.", "The magnetic order is undecided, since the lowest states are too close to rank with confidence. DFT often gives a metal weak moments that the real one lacks, so this one's may not be real."]}, "run_times": {"this_property": ["r²SCAN single point with electric field gradients (8 atoms, 2,025 k-points, spin-polarised): 83 s on 16 vCPUs (Intel Xeon).", "r²SCAN single point with electric field gradients on a coarser k-mesh as a check (8 atoms, 972 k-points, spin-polarised): 1.8 min on 4 vCPUs (Intel Xeon).", "r²SCAN single point (8 atoms, 432 k-points, spin-polarised): 44 s on 4 vCPUs (AMD EPYC).", "Together these used 32 vCPU-minutes."]}}